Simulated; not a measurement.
{"formula": "Pb2MnV2O8(OH)", "space_group": "P2_1/m", "property": "effective masses", "method": {"name": "r²SCAN+U without spin–orbit coupling or phonons, as the bare bands' conductivity masses, averaged over each edge's carriers at 300 K", "program": "The DFT code and BoltzTraP2 26.3.1"}, "notes": ["A carrier's mass is the harmonic mean over directions.", "The distance to the next band is the least at one k-point, among the states within 0.1 eV of the edge.", "A density-of-states mass is that of one band with both spins which would hold as many carriers.", "The moments are held in their order, which a real crystal may have lost at 300 K. Another order, even of nearly the same energy, can halve or double a heavy mass.", "Values are capped at 50 mₑ. A heavier mass is only rough, and the interpolation's noise can make it far too light.", "These masses can depend strongly on the U, and with the same U two codes differed by a quarter in one of our tests. Real carriers in such a crystal may hop as small polarons, which are left out.", "Coordinates of k are in the reciprocal axes of the conventional cell.", "The remaining notes are on the crystal's structure and ground state.", "In our tests on oxides, the gap in r²SCAN with a U missed measured ones by 0.5 eV on average, and was about as often too wide as too narrow.", "r²SCAN+U can choose the wrong magnetic order, or give one to a crystal that really has none."], "caution": "Some of these results are doubtful; see the notes after them.", "structure": {"cell": {"a": 7.692, "b": 6.221, "c": 8.684, "beta": 110.64}, "sites": [["Pb", "2e", 0.2791, 0.25, 0.7498], ["Pb", "2e", 0.6646, 0.25, 0.577], ["Mn", "2a", 0, 0, 0], ["V", "2e", 0.0357, 0.25, 0.3356], ["V", "2e", 0.4488, 0.25, 0.1736], ["O", "2e", 0.2123, 0.25, 0.0661], ["O", "2e", 0.263, 0.25, 0.4536], ["O", "2e", 0.5523, 0.25, 0.0321], ["O", "2e", 0.8348, 0.25, 0.9248], ["O", "2e", 0.916, 0.25, 0.4622], ["O", "4f", 0.0187, 0.5178, 0.7872], ["O", "4f", 0.4835, 0.5289, 0.6984], ["H", "2e", 0.7349, 0.25, 0.9731]], "relaxed_in": "r²SCAN+U (U = 1.7 eV on Mn and 1 eV on V)", "starting_structure": "a measured one from the Crystallography Open Database"}, "values": {"electron_mass_mₑ": 4.7, "electron_masses_by_direction_mₑ": {"along b": 1.9, "at 10° from the normal to the ab plane": 12, "at 10° from a": 31}, "electron_density_of_states_mass_mₑ": 3.2, "effective_density_of_conduction_states_at_300_K_per_cm3": 1.5e+20, "conduction_bottom_at": "zone-boundary point k = (0, 0, 0.5)", "distance_to_the_next_conduction_band_of_its_spin_eV": 0.63, "distance_to_the_conduction_bottom_of_the_other_spin_eV": 1.27, "hole_mass_mₑ": 4.4, "hole_masses_by_direction_mₑ": {"along b": 1.6, "along a": 32, "normal to the ab plane": "over 50"}, "hole_density_of_states_mass_mₑ": 4.8, "effective_density_of_valence_states_at_300_K_per_cm3": 2.6e+20, "valence_top_at": "zone-boundary point k = (0.5, 0, 0)", "distance_to_the_next_valence_band_of_its_spin_eV": 0.32, "distance_to_the_valence_top_of_the_other_spin_eV": 0.66}, "ground_state": {"method": "r²SCAN+U", "program": "dft", "energy_above_hull_meV_per_atom": 0, "magnetic_order": "ferromagnetic", "kind_of_order_is_decided_in_this_method": false}, "notes_on_the_results": {"notes": ["Holes, whose edge lies at the zone-boundary point k = (0.5, 0, 0): 1.55 mₑ along b, 32.2 along a and 100 normal to the ab plane, with a harmonic mean of 4.36. Their density-of-states mass, that of one band with both spins which would hold as many carriers as all their valleys do, is 4.77 mₑ. At the edge's own wavevector, the next band of its spin lies 0.47 eV lower. Among the states within 0.1 eV of the edge, that vertical distance falls to about 0.32 eV. The other spin's edge lies about 0.66 eV lower.", "The gap of these bands, 1.16 eV, is well under HSE06's, 2.56, but HSE06 can overstate the gaps of such compounds, so either may be the nearer.", "The remaining notes are on the crystal's structure and ground state.", "The magnetic order is undecided, since the lowest states are too close to rank with confidence."], "on_the_method": {"known_error": "We have no test on magnets or on bands as narrow as its electrons' and holes', whose masses depend strongly on the functional and the U, and whose real carriers often hop as small polarons."}}, "run_times": {"this_property": ["r²SCAN+U single point with band energies, 6 runs (30 atoms, 100 k-points, spin-polarised): from 32 s (bands at 1 k-point) to 2.0 min (bands at 285 k-points) on 16 vCPUs (AMD EPYC), summing to 7.4 min.", "BoltzTraP2, band interpolation and Boltzmann transport (30 atoms, 4 bands, 542 irreducible k-points): 4 s on 4 vCPUs (AMD EPYC).", "Together these used 2.0 vCPU-hours."]}}